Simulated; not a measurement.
{"reaction": "[TaO(C₃H₂O₄)(OH)₂(H₂O)]⁻ + C₃H₄O₄ ⇌ [Ta(C₃H₂O₄)(C₃H₃O₄)(OH)₃]⁻ + H₂O", "what": "Exchange of hydroxide, oxide or water for C₃H₄O₄, to give Ta(V) with 2 × malonate, at a net charge of −1", "ligand": {"name": "malonate", "as_a_neutral_molecule": "C₃H₄O₄", "SMILES_without_its_movable_protons,_and_with_its_donors_numbered": "[O-:1]C(=[O:2])CC([O-:3])=[O:4]"}, "about": "An equilibrium in water at 25 °C and infinite dilution, of the sort that decides what wet etches, cleans and polishes dissolve and keep in solution. A complex here has one central atom, and is given in its lowest form found, with whatever number of bound waters that has. Ions and ligands are crossed to fill series, so many of these species would really precipitate, polymerise or react further, or form too slowly to be seen, and none of that is considered.", "series": ["Exchange of hydroxide, oxide or water for C₃H₄O₄, to give M(V) with 2 × malonate, at a net charge of −1", "Exchange of hydroxide, oxide or water for L, with a charge of 0, to give Ta(V) with 2 × L, at a net charge of −1", "Exchange of hydroxide, oxide or water for C₃H₄O₄, to give Ta(V) with n × malonate, at a net charge of −1", "Exchange of hydroxide, oxide or water for C₃H₄O₄, to give Ta(V) with 2 × malonate, at a net charge of q"], "method": {"solvent": "There are two models of the water, both inside a continuum. The fuller one gives each solute 12 explicit outer waters, beyond any that are bound to its centre. The other has no outer waters. The continuum has no hydrogen bonds, and hydrates small or highly charged ions too weakly, so without outer waters a reaction that neutralises charge is often too favourable by many powers of ten.", "structures": "The learned potential OrbMol-v2, with a cheap continuum and corrections from DFT, searched the number of bound waters, the donors, the protons' places, the shape and the conformation. The lowest forms were then relaxed in B3LYP-D4 by PySCF, in C-PCM water with SMD's radii, with def2-SVP on H to F, def2-TZVP on heavier atoms (less the main groups' f functions), and diffuse functions on N, chalcogens and halogens. They were ranked by their free energy in ωB97M-V, the main method, less 8 kJ/mol for each bound water, which is our estimate of its gain from outer waters. The lowest was given outer waters, as were any close second and any likely form with one or two more bound waters, which may last only among outer ones. The lowest of those was then taken, by that method and the potential's vibrations, or by DFT's own where those were in doubt. It's used in every method. The model with no outer waters uses the form from which that cluster was begun, which needn't be its own lowest. Except under its clusters, a species is described below as it is with no outer waters.", "outer_waters": "The learned potential searched about 250 arrangements of the outer waters on that form, and B3LYP-D4 relaxed the whole of the likeliest cluster in which the solute keeps its protons and ligands. Its vibrations are from one-sided differences of DFT's forces, less the potential's estimate of their anharmonic error. A solute X has the chemical potential of X(H₂O)₁₂, less that of (H₂O)₁₂ at a twelfth of the liquid's concentration. One minimum so stands for the liquid's many arrangements. Bound waters may come off as it relaxes, which leaves more than 12 outer ones, and those further ones are subtracted at water's own chemical potential. The solute's conformation isn't searched again among the waters, so it may keep an inner hydrogen bond that they would really open. A free ligand, or an ion with only water's ligands, usually has the mean of two or three independent searches. Any CCSD(T) value with outer waters is ωB97M-V's, plus what CCSD(T) changes in the reaction without them, in which each proton is for this counted as H₃O⁺ less H₂O. There is none if a species has another form among the waters.", "free_energies": "All methods share the terms for nuclear motion: a rigid rotor with B3LYP-D4's unscaled harmonic vibrations, from differences of its forces, with Grimme's free-rotor entropy for modes under about 100 cm⁻¹. Small imaginary wavenumbers, which waters' nearly free turns often give, count as real. The terms include the spin's multiplicity and the symmetry number, which for a complex and its clusters is that of its donors on the nearest ideal polyhedron, halved if it's chiral and its ligand isn't. A linear complex has the whole molecule's, if that is larger. Other forms, conformers and orbital degeneracy aren't counted. Solutes are at 1 mol/L, and water is the pure liquid.", "stand_ins": "So it searched again, with a closed-shell element standing in for the centre, for the forms and outer waters of [TaO(C₃H₂O₄)(OH)₂(H₂O)]⁻, and for the forms and outer waters of [Ta(C₃H₂O₄)(C₃H₃O₄)(OH)₃]⁻. DFT relaxed both results with the real element, and the second was taken if it was clearly lower or a new form.", "open_forms": "Where one of the free ligand's lowest forms was closed by a hydrogen bond from an acidic OH, its open conformers were searched too, and the lowest was also given outer waters, unless it lay far higher.", "energies": "Final energies are single points by PySCF, in the def2-TZVPD basis with density fitting, in SMD's continuum of water at 25 °C, with SMD18's radii for Br and I and at least 2 Å for each metal. Elements past Kr have def2's scalar-relativistic core potentials, and there is no other relativity, no spin–orbit coupling and no counterpoise correction. The second continuum is C-PCM, with 1.2 times the van der Waals radii (1.32 Å for H, and at least 2.4 Å for metals) and no surface tensions. The values in a vacuum are on the same structures. There most ions with two or more negative charges don't bind their last electrons, which only the basis holds in.", "water": "With outer waters, a water molecule's chemical potential is the step from (H₂O)₁₂ to (H₂O)₁₃, by the means of about 16 searches of each. Without them, it's that of one molecule in the continuum, at 55.34 mol/L.", "properties": "Charges, spins and Wiberg's bond orders are of ωB97M-V's orbitals in SMD, in intrinsic atomic orbitals that are built on the free atoms' Hartree–Fock orbitals. The frontier levels are that calculation's too, where the lowest empty one is often a diffuse state, and the dipole is about the centre of mass.", "tests": "Of 464 species that were searched again with twice the starts, 13 came out over 14 kJ/mol lower with outer waters, which is 2.5 powers of ten in a constant, and 13 as much higher. The largest fall was 25 kJ/mol. Of 925 searches of outer waters on ions that had several, 1 ended over 25 kJ/mol above their middle one, or the lower of two. Such a stray is left out, but wouldn't be noticed in a complex with a ligand, which nearly always has only one. In 189 reactions with no outer waters, ωB97M-V/def2-QZVPPD was 2.9 kJ/mol from the main method on average (4.2% of their free energies' mean size). In 189 reactions with no outer waters, ωB97M-V by Psi4 was 0.9 kJ/mol from the main method on average (1.3% of their free energies' mean size).", "runs": "The runs below include those on rival forms, whose warnings needn't apply to the forms that are used."}, "results": [{"model": "with 12 outer waters", "equation": "[TaO(C₃H₂O₄)(OH)₂(H₂O)]⁻ + C₃H₄O₄ ⇌ [Ta(C₃H₂O₄)(C₃H₃O₄)(OH)₃]⁻ + H₂O", "known_error": "We found too few measured constants of this sort to check it. As a rough guide, this is the check of our binding constants. Against 553 binding constants that were measured, or follow from measured constants, ωB97M-V's values with 12 outer waters were 2.5 powers of ten off on average (50% of their mean size), with a mean error of +1.8.", "scatter": "Independent searches of one solute's outer waters scatter by about 6 kJ/mol, which here is a standard deviation of about 1.5 in the value.", "log₁₀ K of exchange": {"ωB97M-V": 2.7, "PBE0-D3(BJ)": 2.7, "r²SCAN-D4": 2.1}, "agreement": "The 3 methods agree in sign, and span 0.6, or 22% of ωB97M-V's value. They share the structures and the model of the water, whose errors aren't in that spread."}, {"model": "with no outer waters", "equation": "[TaO(C₃H₂O₄)(OH)₂(H₂O)]⁻ + C₃H₄O₄ ⇌ [Ta(C₃H₂O₄)(C₃H₃O₄)(OH)₃]⁻ + H₂O", "known_error": "We found too few measured constants of this sort to check it. As a rough guide, this is the check of our binding constants. Against 553 binding constants that were measured, or follow from measured constants, ωB97M-V's values with no outer waters were 9.3 powers of ten off on average (185% of their mean size), with a mean error of +9.3.", "log₁₀ K of exchange": {"ωB97M-V": 3.7, "PBE0-D3(BJ)": 5.0, "r²SCAN-D4": 5.3, "LC-ωPBE-D3(BJ)": 4.7}, "agreement": "The 4 methods agree in sign, and span 1.6, or 43% of ωB97M-V's value. They share the structures and the model of the water, whose errors aren't in that spread.", "in_another_continuum": {"ωB97M-V in C-PCM": 5.0}}], "free_energy's_parts_kJ_per_mol": {"ωB97M-V energy in a vacuum": -139.1, "ωB97M-V SMD solvation": 94.3, "B3LYP-D4 nuclear motion, with spin and symmetry": 23.5, "total with no outer waters": -21.2, "ωB97M-V change to the model with outer waters": 5.6, "total with 12 outer waters": -15.6}, "species": [{"species": "[TaO(C₃H₂O₄)(OH)₂(H₂O)]⁻", "spin": "singlet", "coordination_number": 6, "shape": "distorted octahedral", "opposite_each_other": ["H₂O and O", "OH and carboxyl O of C₃H₂O₄", "OH and carboxyl O of C₃H₂O₄"], "bonds_to_the_centre": [{"donor": "carboxyl O of C₃H₂O₄", "B3LYP-D4_lengths_Å": [2.101, 2.104], "ωB97M-V_bond_orders": [0.48, 0.48]}, {"donor": "O", "B3LYP-D4_lengths_Å": [1.764], "ωB97M-V_bond_orders": [1.73]}, {"donor": "OH", "B3LYP-D4_lengths_Å": [1.965, 1.966], "ωB97M-V_bond_orders": [0.81, 0.82]}, {"donor": "H₂O", "B3LYP-D4_lengths_Å": [2.427], "ωB97M-V_bond_orders": [0.19]}], "ωB97M-V_charges_e": {"Ta": 1.89, "C₃H₂O₄": -1.33, "OH, on average": -0.45, "H₂O": 0.13, "O": -0.79}, "most_positive_proton": {"on": "O", "ωB97M-V_charge_e": 0.433, "B3LYP-D4_bond_length_Å": 0.971}, "ωB97M-V_levels_eV": {"highest filled": -10.079, "lowest empty": 0.752}, "ωB97M-V_dipole_D": 9.69, "ωB97M-V_SMD_solvation_energy_kJ_per_mol": -327.6, "B3LYP-D4_zero_point_energy_kJ_per_mol": 279.6, "symmetry_number": 1, "searched": {"relaxations by the learned potential": 1320, "constitutions ranked by DFT": 134, "forms that DFT began to relax": 28}, "other_forms": [{"form": "[Ta(C₃H₂O₄)(OH)₄]⁻", "spin": "singlet", "shape": "octahedral", "donors": {"carboxyl O of C₃H₂O₄": 2, "OH": 4}, "free_energy_above_it_with_no_outer_waters_kJ_per_mol": {"ωB97M-V": -4.6, "PBE0-D3(BJ)": -4.9, "r²SCAN-D4": -8.3, "LC-ωPBE-D3(BJ)": -7.3}}, {"form": "[TaO(C₃H₂O₄)(OH)₂]⁻", "spin": "singlet", "shape": "square pyramidal", "donors": {"carboxyl O of C₃H₂O₄": 2, "OH": 2, "O": 1}, "free_energy_above_it_with_no_outer_waters_kJ_per_mol": {"ωB97M-V": 13.4, "PBE0-D3(BJ)": 6.6, "r²SCAN-D4": 12.9, "LC-ωPBE-D3(BJ)": 9.4}}], "forms_compared_with_outer_waters": {"about": "Each is from its own search, and as DFT left it. Their free energies are by ωB97M-V and the learned potential's vibrations, and are unsure by about 10 kJ/mol. ", "forms": [{"form": "[TaO(C₃H₂O₄)(OH)₂(H₂O)]⁻", "spin": "singlet", "shape": "octahedral", "donors": {"carboxyl O of C₃H₂O₄": 2, "OH": 2, "H₂O": 1, "O": 1}, "free_energy_kJ_per_mol": 0}, {"form": "[Ta(C₃H₂O₄)(OH)₄]⁻", "spin": "singlet", "shape": "octahedral", "donors": {"carboxyl O of C₃H₂O₄": 2, "OH": 4}, "free_energy_kJ_per_mol": 2}]}, "its_clusters_with_outer_waters": [{"hydrogen_bonds_given_to_the_outer_waters": 4, "hydrogen_bonds_taken_from_them": 8, "ωB97M-V_charge_on_them_e": -0.2, "B3LYP-D4_bonds_to_the_centre_Å": {"carboxyl O of C₃H₂O₄": [2.093, 2.104], "O": [1.775], "OH": [1.959, 1.97], "H₂O": [2.378]}, "ωB97M-V_chemical_potential_less_that_with_no_outer_waters_kJ_per_mol": -13.7}]}, {"species": "C₃H₄O₄", "spin": "singlet", "the_ligands'_movable_protons_are_on": {"carboxyl O": 2}, "most_positive_proton": {"on": "O", "ωB97M-V_charge_e": 0.434, "B3LYP-D4_bond_length_Å": 0.977}, "ωB97M-V_most_negative_donor's_charge_e": -0.59, "ωB97M-V_levels_eV": {"highest filled": -10.992, "lowest empty": 0.852}, "ωB97M-V_dipole_D": 4.01, "ωB97M-V_SMD_solvation_energy_kJ_per_mol": -56.5, "B3LYP-D4_zero_point_energy_kJ_per_mol": 200.4, "symmetry_number": 1, "searched": {"relaxations by the learned potential": 352, "constitutions ranked by DFT": 2, "forms that DFT began to relax": 8}, "other_forms": [{"form": "C₃H₄O₄", "spin": "singlet", "the_ligands'_movable_protons_are_on": {"carboxyl O": 2}, "conformation": "closed by a hydrogen bond from an acidic OH to another of its oxygens", "free_energy_above_it_with_no_outer_waters_kJ_per_mol": {"ωB97M-V": -3.6, "PBE0-D3(BJ)": -7.9, "r²SCAN-D4": -8.0, "LC-ωPBE-D3(BJ)": -5.3}}], "forms_compared_with_outer_waters": {"about": "Each is from its own search, and as DFT left it. Their free energies are by ωB97M-V and the learned potential's vibrations, and are unsure by about 10 kJ/mol. ", "forms": [{"form": "C₃H₄O₄", "spin": "singlet", "the_ligands'_movable_protons_are_on": {"carboxyl O": 2}, "free_energy_kJ_per_mol": 0}, {"form": "C₃H₄O₄", "spin": "singlet", "the_ligands'_movable_protons_are_on": {"carboxyl O": 2}, "conformation": "closed by a hydrogen bond from an acidic OH to another of its oxygens", "free_energy_kJ_per_mol": 7}]}, "its_clusters_with_outer_waters": [{"hydrogen_bonds_given_to_the_outer_waters": 2, "hydrogen_bonds_taken_from_them": 4, "ωB97M-V_charge_on_them_e": 0.11, "ωB97M-V_chemical_potential_less_that_with_no_outer_waters_kJ_per_mol": 4.6}, {"hydrogen_bonds_given_to_the_outer_waters": 2, "hydrogen_bonds_taken_from_them": 5, "ωB97M-V_charge_on_them_e": 0.05, "ωB97M-V_chemical_potential_less_that_with_no_outer_waters_kJ_per_mol": -3.6}, {"hydrogen_bonds_given_to_the_outer_waters": 2, "hydrogen_bonds_taken_from_them": 3, "ωB97M-V_charge_on_them_e": 0.13, "ωB97M-V_chemical_potential_less_that_with_no_outer_waters_kJ_per_mol": 4.9}]}, {"species": "[Ta(C₃H₂O₄)(C₃H₃O₄)(OH)₃]⁻", "spin": "singlet", "coordination_number": 6, "shape": "distorted octahedral", "opposite_each_other": ["OH and carboxyl O of C₃H₂O₄", "OH and carboxyl O of C₃H₂O₄", "OH and carboxyl O of C₃H₃O₄"], "bonds_to_the_centre": [{"donor": "carboxyl O of C₃H₂O₄", "B3LYP-D4_lengths_Å": [2.048, 2.08], "ωB97M-V_bond_orders": [0.58, 0.52]}, {"donor": "carboxyl O of C₃H₃O₄", "B3LYP-D4_lengths_Å": [2.186], "ωB97M-V_bond_orders": [0.37]}, {"donor": "OH", "B3LYP-D4_lengths_Å": [1.913, 1.915, 1.918], "ωB97M-V_bond_orders": [0.98, 0.96, 0.96]}], "ωB97M-V_charges_e": {"Ta": 2.0, "C₃H₂O₄": -1.23, "C₃H₃O₄": -0.66, "OH, on average": -0.37}, "the_ligands'_movable_protons_are_on": {"carboxyl O": 1}, "most_positive_proton": {"on": "O", "ωB97M-V_charge_e": 0.426, "B3LYP-D4_bond_length_Å": 0.969}, "ωB97M-V_levels_eV": {"highest filled": -10.26, "lowest empty": 0.683}, "ωB97M-V_dipole_D": 7.07, "ωB97M-V_SMD_solvation_energy_kJ_per_mol": -259.0, "B3LYP-D4_zero_point_energy_kJ_per_mol": 416.9, "symmetry_number": 1, "searched": {"relaxations by the learned potential": 616, "constitutions ranked by DFT": 61, "forms that DFT began to relax": 18}, "other_forms": [{"form": "[Ta(C₃H₂O₄)₂(OH)₂]⁻", "spin": "singlet", "shape": "octahedral", "donors": {"carboxyl O of C₃H₂O₄": 4, "OH": 2}, "free_energy_above_it_with_no_outer_waters_kJ_per_mol": {"ωB97M-V": -17.8, "PBE0-D3(BJ)": -15.3, "r²SCAN-D4": -13.2, "LC-ωPBE-D3(BJ)": -19.2}}], "B3LYP-D4_harmonic_wavenumbers_cm⁻¹": "24 29 44 63 74 83 95 104 110 129 149 175 181 191 205 220 246 250 259 265 287 326 344 400 408 429 454 458 472 504 555 626 639 647 652 672 682 693 720 748 803 864 890 918 959 966 972 985 988 1167 1198 1278 1286 1302 1309 1349 1369 1381 1400 1436 1644 1660 1691 1756 3044 3050 3147 3159 3166 3330 3806 3816", "B3LYP-D4_atoms_Å": "Ta 0.000 0.000 0.000; O 1.499 1.384 -0.183; C 1.648 2.673 -0.030; O 2.684 3.249 -0.346; C 0.489 3.427 0.597; C -0.899 3.022 0.129; O -1.772 3.869 -0.052; O -1.124 1.750 -0.038; H 0.525 3.207 1.679; H 0.630 4.505 0.465; O 0.079 0.556 2.113; C 0.825 0.234 3.122; O 1.670 -0.668 3.096; C 0.647 1.070 4.378; C -0.667 1.804 4.596; O -1.429 2.041 3.540; O -0.996 2.200 5.703; H 1.426 1.855 4.334; H 0.869 0.466 5.266; O 0.052 -0.339 -1.884; O -1.660 -0.885 0.373; O 1.210 -1.379 0.541; H -1.018 1.584 2.749; H -0.603 -0.816 -2.417; H -2.541 -0.497 0.473; H 1.553 -1.341 1.470", "forms_compared_with_outer_waters": {"about": "Each is from its own search, and as DFT left it. Their free energies are by ωB97M-V and the learned potential's vibrations, and are unsure by about 10 kJ/mol. ", "forms": [{"form": "[Ta(C₃H₂O₄)(C₃H₃O₄)(OH)₃]⁻", "spin": "singlet", "shape": "octahedral", "donors": {"carboxyl O of C₃H₂O₄": 2, "carboxyl O of C₃H₃O₄": 1, "OH": 3}, "the_ligands'_movable_protons_are_on": {"carboxyl O": 1}, "free_energy_kJ_per_mol": 0}, {"form": "[Ta(C₃H₂O₄)₂(OH)₂]⁻", "spin": "singlet", "shape": "octahedral", "donors": {"carboxyl O of C₃H₂O₄": 4, "OH": 2}, "free_energy_kJ_per_mol": 9}]}, "its_clusters_with_outer_waters": [{"hydrogen_bonds_given_to_the_outer_waters": 3, "hydrogen_bonds_taken_from_them": 8, "ωB97M-V_charge_on_them_e": -0.16, "B3LYP-D4_bonds_to_the_centre_Å": {"carboxyl O of C₃H₂O₄": [2.055, 2.09], "carboxyl O of C₃H₃O₄": [2.15], "OH": [1.885, 1.927, 1.936]}, "ωB97M-V_chemical_potential_less_that_with_no_outer_waters_kJ_per_mol": -15.2}], "the_first_cluster's_B3LYP-D4_atoms_Å": "Ta 0.000 0.000 0.000; O 1.352 1.537 -0.180; C 1.366 2.828 -0.031; O 2.367 3.500 -0.287; C 0.121 3.492 0.520; C -1.211 2.906 0.102; O -2.209 3.640 0.035; O -1.286 1.642 -0.140; H 0.171 3.371 1.618; H 0.144 4.566 0.309; O -0.002 0.558 2.076; C 0.547 0.154 3.159; O 1.462 -0.690 3.204; C -0.003 0.745 4.447; C -0.826 1.990 4.183; O -2.109 1.852 3.950; O -0.312 3.106 4.171; H 0.833 0.991 5.114; H -0.609 -0.037 4.929; O 0.147 -0.491 -1.814; O -1.600 -0.996 0.401; O 1.318 -1.290 0.589; H -2.440 0.879 3.889; H 0.131 -1.395 -2.243; H -2.511 -0.647 0.615; H 1.560 -1.258 1.548; O 4.642 2.020 -0.947; H 3.844 2.549 -0.718; H 5.376 2.649 -0.895; O -3.129 -0.476 3.657; H -2.510 -1.229 3.501; H -3.557 -0.345 2.777; O 2.418 3.126 3.409; H 1.480 3.133 3.695; H 2.457 2.432 2.735; O -1.382 -2.458 2.824; H -1.311 -1.952 1.988; H -1.636 -3.357 2.516; O -4.034 -0.143 1.066; H -4.742 -0.731 0.763; H -4.273 0.767 0.737; O -2.118 6.365 0.607; H -3.046 6.626 0.705; H -2.150 5.402 0.410; O -4.627 2.347 0.213; H -3.768 2.817 0.084; H -5.041 2.333 -0.664; O -1.960 -3.459 -0.829; H -1.860 -2.573 -0.413; H -1.256 -3.471 -1.511; O 0.185 -3.022 -2.616; H 0.979 -3.283 -2.078; H 0.362 -3.300 -3.528; O -1.974 -4.879 1.526; H -1.223 -5.490 1.577; H -1.906 -4.465 0.629; O 2.221 -3.408 -0.892; H 2.144 -4.208 -0.351; H 1.939 -2.668 -0.299; O 2.423 -1.700 5.602; H 2.055 -1.328 4.768; H 1.659 -2.086 6.055"}], "run_times": ["a search by a learned potential (OrbMol-v2, with a cheap continuum), with single points by B3LYP-D4 in C-PCM water in PySCF (24 atoms): 325 s on 16 vCPUs (AMD EPYC).", "relaxation of the likeliest forms by B3LYP-D4 in C-PCM water, in PySCF, 5 runs (21 atoms): 369 to 920 s each on 8 vCPUs (AMD EPYC, Intel Xeon).", "a search by a learned potential (OrbMol-v2, with a cheap continuum), with single points and forces by B3LYP-D4 in C-PCM water in PySCF, 3 runs (24 to 32 atoms): 535 to 1,096 s each on 16 vCPUs (AMD EPYC).", "a search by a learned potential (OrbMol-v2, with a cheap continuum and a closed-shell stand-in for the centre), with single points by B3LYP-D4 in C-PCM water in PySCF (24 atoms): 297 s on 16 vCPUs (AMD EPYC).", "a search by a learned potential (OrbMol-v2, with a cheap continuum and a closed-shell stand-in for the centre), with single points and forces by B3LYP-D4 in C-PCM water in PySCF, 3 runs (24 to 32 atoms): 371 to 1,098 s each on 16 vCPUs (AMD EPYC).", "a search by a learned potential (OrbMol-v2, with a cheap continuum), with single points by B3LYP-D4 in C-PCM water in PySCF, 2 runs (3 to 11 atoms): 18 to 197 s each on 8 vCPUs (AMD EPYC).", "relaxation of the likeliest forms by B3LYP-D4 in C-PCM water, in PySCF, 3 runs (3 to 11 atoms): 17 to 144 s each on 4 vCPUs (AMD EPYC).", "vibrations by B3LYP-D4 in C-PCM water, in PySCF, 3 runs (3 to 11 atoms): 5 to 209 s each on 4 vCPUs (AMD EPYC).", "def2-TZVPD single points in PySCF, in four functionals in SMD water, and in ωB97M-V also in C-PCM and a vacuum, 16 runs (3 to 21 atoms): 11 to 1,229 s each on 4 vCPUs (AMD EPYC, Intel Xeon).", "vibrations by B3LYP-D4 in C-PCM water, in PySCF, 5 runs (15 to 26 atoms): 235 to 1,749 s each on 16 vCPUs (AMD EPYC, Intel Xeon).", "a search for forms with more bound waters by a learned potential (OrbMol-v2, with a cheap continuum), with single points by B3LYP-D4 in C-PCM water in PySCF, 2 runs (21 to 29 atoms): 67 to 168 s each on 8 vCPUs (AMD EPYC).", "a search of outer waters by a learned potential (OrbMol-v2, with a cheap continuum), 10 runs (47 to 62 atoms): 768 to 1,200 s each on 32 vCPUs (AMD EPYC, Intel Xeon).", "relaxation with outer waters by B3LYP-D4 in C-PCM water, in PySCF, 10 runs (47 to 54 atoms): 398 to 1,427 s each on 16 vCPUs (AMD EPYC, Intel Xeon).", "a search of outer waters by a learned potential (OrbMol-v2, with a cheap continuum), with a closed-shell stand-in for the centre, 4 runs (54 to 62 atoms): 1,462 to 2,098 s each on 32 vCPUs (AMD EPYC).", "def2-TZVPD single points in PySCF, in three functionals in SMD water, 3 runs (54 to 59 atoms): 951 to 1,347 s each on 32 vCPUs (AMD EPYC, Intel Xeon).", "vibrations with outer waters by B3LYP-D4 in C-PCM water, in PySCF, 10 runs (47 to 62 atoms): 1,475 to 3,761 s each on 32 vCPUs (AMD EPYC, Intel Xeon).", "a search by a learned potential (OrbMol-v2, with a cheap continuum), with single points and forces by B3LYP-D4 in C-PCM water in PySCF (11 atoms): 156 s on 8 vCPUs (AMD EPYC).", "def2-TZVPD single points in PySCF, in three functionals in SMD water, 6 runs (47 atoms): 655 to 1,094 s each on 16 vCPUs (AMD EPYC, Intel Xeon).", "relaxation of the likeliest forms by B3LYP-D4 in C-PCM water, in PySCF, 2 runs (26 atoms): 1,247 to 1,462 s each on 16 vCPUs (AMD EPYC).", "def2-TZVPD single points in PySCF, in four functionals in SMD water, and in ωB97M-V also in C-PCM and a vacuum, 4 runs (23 to 26 atoms): 804 to 1,136 s each on 8 vCPUs (AMD EPYC).", "relaxation with outer waters by B3LYP-D4 in C-PCM water, in PySCF, 4 runs (59 to 62 atoms): 817 to 2,203 s each on 32 vCPUs (AMD EPYC, Intel Xeon).", "def2-TZVPD single points in PySCF, in three functionals in SMD water (62 atoms): 1,161 s on 60 vCPUs (Intel Xeon)."]}